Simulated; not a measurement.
{"formula": "Y2RhIr4Ge3", "space_group": "P-4m2", "property": "plasma frequency and Fermi velocity", "method": {"name": "r²SCAN", "program": "The DFT code and BoltzTraP2 26.3.1", "known_error": "In our tests on 28 metals, its plasma frequencies missed the measured ones by 13% in the median and were mostly too high, most of all in the magnets Fe and FeSn, at 1.7 and 2.6 times the measured."}, "notes": ["BoltzTraP2 interpolated the bands from 126 irreducible k-points. The sums over the Fermi surface are at 300 K, without spin–orbit coupling. The plasma frequency is Drude's, unscreened. All electrons are taken to have one mean free path λ, which isn't calculated. Correlations that make electrons heavier are left out."], "structure": {"cell": {"a": 4.135, "c": 10.355}, "sites": [["Y", "2g", 0, 0.5, 0.2564], ["Rh", "1a", 0, 0, 0], ["Ir", "1c", 0.5, 0.5, 0.5], ["Ir", "1d", 0, 0, 0.5], ["Ir", "2g", 0, 0.5, 0.8625], ["Ge", "1b", 0.5, 0.5, 0], ["Ge", "2g", 0, 0.5, 0.6316]], "relaxed_in": "r²SCAN", "starting_structure": "a calculated one from the Alexandria database"}, "values": {"plasma_frequency_eV": 2.65, "rms_fermi_velocity_1e5_m_per_s": 3.22, "resistivity_times_mean_free_path_1e-16_ohm_m2": 25.8, "lowest_plasma_frequency_eV": 1.77, "highest_plasma_frequency_eV": 2.99, "resistivity_times_mean_free_path_along_best_axis_1e-16_ohm_m2": 20.9, "resistivity_times_mean_free_path_along_worst_axis_1e-16_ohm_m2": 48.3}, "ground_state": {"method": "r²SCAN", "program": "dft", "energy_above_hull_meV_per_atom": 81, "magnetic_order": "none"}, "notes_on_the_results": {"notes": ["The plasma frequency is 2.99 eV in the ab plane and 1.77 along c, with a root mean square of 2.65. On their own k-mesh, these sums have 0.46 states per eV and atom at the Fermi level.", "The resistivity times λ is 20.9 × 10⁻¹⁶ Ω m² in the ab plane and 48.3 along c, with a harmonic mean of 25.8."]}, "run_times": {"this_property": ["r²SCAN single point with band energies (10 atoms, 256 k-points, bands at 50 k-points): 37 s on 4 vCPUs (Intel Xeon).", "r²SCAN single point with band energies, 2 runs (10 atoms, 256 k-points): 15 s (bands at 320 k-points) and 22 s (bands at 126 k-points) on 16 vCPUs.", "BoltzTraP2, band interpolation and Boltzmann transport, 2 runs (10 atoms, 7 bands): 5 s (50 irreducible k-points) and 5 s (126 irreducible k-points) on 4 vCPUs (AMD EPYC).", "Together these used 13 vCPU-minutes."]}}